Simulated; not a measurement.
{"formula": "BaPtPb3", "space_group": "I4mm", "property": "plasma frequency and Fermi velocity", "method": {"name": "r²SCAN", "program": "The DFT code and BoltzTraP2 26.3.1", "known_error": "In our tests on 28 metals, its plasma frequencies missed the measured ones by 13% in the median and were mostly too high, most of all in the magnets Fe and FeSn, at 1.7 and 2.6 times the measured."}, "notes": ["BoltzTraP2 interpolated the bands from 2266 irreducible k-points. The sums over the Fermi surface are at 300 K, without spin–orbit coupling. The plasma frequency is Drude's, unscreened. All electrons are taken to have one mean free path λ, which isn't calculated. Correlations that make electrons heavier are left out."], "structure": {"cell": {"a": 5.1, "c": 11.551}, "sites": [["Ba", "2a", 0, 0, 0], ["Pt", "2a", 0, 0, 0.3481], ["Pb", "2a", 0, 0, 0.5819], ["Pb", "4b", 0, 0.5, 0.2505]], "relaxed_in": "r²SCAN", "starting_structure": "a calculated one, made by putting other elements into a structure from the Materials Project or the Crystallography Open Database and relaxing it with the learned potential PET-OMat"}, "values": {"plasma_frequency_eV": 4.1, "rms_fermi_velocity_1e5_m_per_s": 7.25, "resistivity_times_mean_free_path_1e-16_ohm_m2": 22.2, "lowest_plasma_frequency_eV": 3.34, "highest_plasma_frequency_eV": 4.43, "resistivity_times_mean_free_path_along_best_axis_1e-16_ohm_m2": 19.7, "resistivity_times_mean_free_path_along_worst_axis_1e-16_ohm_m2": 29.6}, "ground_state": {"method": "r²SCAN", "program": "dft", "energy_above_hull_meV_per_atom": 0, "magnetic_order": "none"}, "notes_on_the_results": {"notes": ["The plasma frequency is 4.43 eV in the ab plane and 3.34 along c, with a root mean square of 4.10. On their own k-mesh, these sums have 0.37 states per eV and atom at the Fermi level.", "The resistivity times λ is 19.7 × 10⁻¹⁶ Ω m² in the ab plane and 29.6 along c, with a harmonic mean of 22.2."]}, "run_times": {"this_property": ["r²SCAN single point with band energies, 2 runs (5 atoms, 288 k-points): 18 s (bands at 60 k-points) and 29 s (bands at 153 k-points) on 4 vCPUs (Intel Xeon).", "r²SCAN single point with band energies, 7 runs (5 atoms, 288 k-points): from 9 s (bands at 330 k-points) to 23 s (bands at 2,266 k-points) on 16 vCPUs, summing to 2.0 min.", "BoltzTraP2, band interpolation and Boltzmann transport, 5 runs (5 atoms, 4 bands): from 5 s (153 irreducible k-points) to 43 s (2,266 irreducible k-points) on 4 vCPUs (AMD EPYC), summing to 68 s.", "Together these used 39 vCPU-minutes."]}}